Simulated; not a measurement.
{"formula": "Cu8Au2Si", "space_group": "C2/m", "property": "plasma frequency and Fermi velocity", "method": {"name": "r²SCAN", "program": "The DFT code and BoltzTraP2 26.3.1", "known_error": "In our tests on 28 metals, its plasma frequencies missed the measured ones by 13% in the median and were mostly too high, most of all in the magnets Fe and FeSn, at 1.7 and 2.6 times the measured."}, "notes": ["BoltzTraP2 interpolated the bands from 3556 irreducible k-points. The sums over the Fermi surface are at 300 K, without spin–orbit coupling. The plasma frequency is Drude's, unscreened. All electrons are taken to have one mean free path λ, which isn't calculated. Correlations that make electrons heavier are left out."], "values": {"plasma_frequency_eV": 6.67, "rms_fermi_velocity_1e5_m_per_s": 8.47, "resistivity_times_mean_free_path_1e-16_ohm_m2": 9.81, "lowest_plasma_frequency_eV": 6.43, "highest_plasma_frequency_eV": 7.03, "resistivity_times_mean_free_path_along_best_axis_1e-16_ohm_m2": 9.05, "resistivity_times_mean_free_path_along_worst_axis_1e-16_ohm_m2": 10.3}, "structure": {"cell": {"a": 13.297, "b": 3.739, "c": 5.863, "beta": 106.36}, "sites": [["Cu", "4i", 0.0836, 0, 0.4359], ["Cu", "4i", 0.17, 0, 0.9056], ["Cu", "4i", 0.368, 0, 0.8352], ["Cu", "4i", 0.4622, 0, 0.2719], ["Au", "4i", 0.2796, 0, 0.353], ["Si", "2a", 0, 0, 0]], "relaxed_in": "r²SCAN", "starting_structure": "a calculated one from the Alexandria database"}, "ground_state": {"method": "r²SCAN", "program": "dft", "energy_above_hull_meV_per_atom": 32, "magnetic_order": "none"}, "notes_on_the_results": {"notes": ["The plasma frequency is 7.03 eV along b, 6.55 at 7° from [10−1] and 6.43 at 27° from the normal to the ab plane, with a root mean square of 6.67. On their own k-mesh, these sums have 0.30 states per eV and atom at the Fermi level.", "The resistivity times λ is 9.05 × 10⁻¹⁶ Ω m² along b, 10.2 at 5° from a and 10.3 at 5° from the normal to the ab plane, with a harmonic mean of 9.81."]}, "run_times": {"this_property": ["r²SCAN single point with band energies, 12 runs (11 atoms, 360 k-points): from 15 s (bands at 168 k-points) to 28 s (bands at 711 k-points) on 16 vCPUs (AMD EPYC), summing to 4.5 min.", "BoltzTraP2, band interpolation and Boltzmann transport, 3 runs (11 atoms, 6 bands): from 11 s (168 irreducible k-points) to 23 s (1,217 irreducible k-points) on 4 vCPUs (AMD EPYC), summing to 47 s.", "BoltzTraP2, band interpolation and Boltzmann transport (11 atoms, 6 bands, 3,556 irreducible k-points): 36 s on 32 vCPUs (Intel Xeon).", "Together these used 94 vCPU-minutes."]}}